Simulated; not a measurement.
{"formula": "WSi2", "space_group": "I4/mmm", "property": "Bader charges", "method": {"name": "r²SCAN, with Bader's analysis of the density", "program": "our DFT code", "known_error": "In our tests on over 100 crystals, our DFT code's and VASP's mean charges of an element differed by 0.01 e in the median, and by about 0.3 e at most, in perchlorates, where our DFT code's match a calculation with all the electrons."}, "notes": ["A Bader charge is not an oxidation state: in a salt it's usually smaller, and in an alloy it also counts how the atoms share the space.", "Our own script averages the atoms' charges, and gives any maximum of the density on a bond between two like atoms of a non-metal or metalloid to those atoms.", "Electrons between the atoms, as in an electride, count as an atom's unless the density has a maximum there.", "The values leave out spin–orbit coupling."], "caution": "The crystal's structure or ground state is in some doubt; see the notes after the results.", "structure": {"cell": {"a": 3.212, "c": 7.803}, "sites": [["W", "2a", 0, 0, 0], ["Si", "4e", 0, 0, 0.3349]], "relaxed_in": "r²SCAN", "starting_structure": "a measured one from the Crystallography Open Database"}, "values": {"mean_charges_e": {"W": 0.1, "Si": -0.05}, "mean_basin_volumes_Å3": {"W": 15.2, "Si": 12.5}}, "ground_state": {"method": "r²SCAN", "program": "our DFT code", "energy_above_hull_meV_per_atom": 0, "magnetic_order": "none"}, "notes_on_the_results": {"notes": ["The remaining notes are on the crystal's structure and ground state.", "Learned potentials relaxed some other structures of this formula and put them higher, and DFT didn't calculate them, so one may still be lower."]}, "run_times": {"this_property": ["Our DFT code, r²SCAN single point with Bader charges (3 atoms, 5,400 k-points): 13 s on 4 vCPUs (AMD EPYC)."]}}